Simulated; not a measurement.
{"material": "Im-3m Cr(111) on P2₁/c Bi₂O₃(10-1)", "family": "metals on semiconductors and insulators", "design": {"substrate": "Bi2O3", "film": "Cr", "fit": 1}, "method": "One abrupt interface between two stoichiometric slabs in vacuum, at 0 K, with the film strained to the substrate. Indices are on the axes of each space group's standard setting. Each crystal was relaxed beforehand in r²SCAN+rVV10 in VASP. The learned potential PET-MAD ranked its faces and endings, and with D3 chose the arrangement, and but for magnetic metals and some other magnets set the film's thinning and inner displacements and each slab's far face, which DFT holds as they are. r²SCAN+rVV10 in our DFT code (PAW, 480 eV, dipole correction) relaxed up to 6 Å on each side of the interface, and the same atoms of each slab alone, for up to three pairs of endings. The values are those of the pair with the highest work of separation less the cost of its two cuts, which is the potential's less what the bare slabs gain in DFT. Band edges are those of the unstrained bulk crystals in HSE06, plus any spin–orbit shift, lined up by the atoms' potentials in each slab's middle, and followed to the interface along any field there. The spin–orbit shifts of Bi₂O₃ are HSE06's own, on that build. They're how far the whole zone's edges move, against the mean potential, when the coupling is turned on.", "check_against_measurements": {"summary": "The barriers were compared with published measurements on 249 pairs, whatever face was measured and with a pair's two barriers related by its measured gap, and were 0.45 eV off for electrons and 0.53 for holes (root mean square), with the largest misses on wide gaps. Their differences between two substrates under one metal beat predicting none, though for electrons only narrowly without the gaps of over 5 eV, but those between two metals on one substrate didn't: they were 0.44 eV off against 0.38, though 70% of those measured at 0.2 eV or more had the right sign. The works were compared with those of 62 pairs, mostly from liquid drops on ceramics or glass and then raised by 28% (the median by which the solid metals' calculated surface energies exceed their liquids' measured surface tensions), and were 0.76 J/m² too high on average, most of all on nitrides, SiC and diamond, and their differences were worse than predicting none (1.04 against 0.54 J/m²). The dipole is unchecked. Where two metals' barriers were calculated to differ by 0.65 eV or more, the measured difference was typically a third of that, so a ranking of metals is the calculation's, and may not hold in real contacts. The 25 electron barriers that were calculated at 0.6 eV or less, with 1.5 eV or more for holes, were 0.5 eV too low on average. About a fifth of the library was added after this comparison: most of its magnets, ordered alloys and semimetals, every crystal of over 24 atoms, and those with Pr, Nd or a noble gas. Eleven electron barriers with those metals, seven of them Cr's, were then 0.77 eV off, or 0.43 without Cr on BN, which was 2.2 eV too low. Three more were stopped unfinished.", "properties": {"electron barrier": {"bar": "missed, with an error in a change of substrate of 0.63 eV, against a bar of 0.40 and 1.31 for predicting no change", "least_change_taken_as_resolved": "0.65 eV"}, "hole barrier": {"bar": "missed, with an error in a change of substrate of 0.80 eV, against a bar of 0.40 and 1.71 for predicting no change", "least_change_taken_as_resolved": "0.8 eV"}}, "failed": {"a barrier's change between two metals on one substrate": "an error of 0.44 eV, against a bar of 0.40 and 0.38 for predicting no change", "work of separation": "an error in a change of 1.04 J/m², against a bar of 0.45 and 0.54 for predicting no change"}}, "known_limit": "Against measurements of liquid metals on crystals with a gap, this method's works of separation did worse than predicting no change. They are those of ideal, clean faces, and can be many times the measured ones, above all on diamond, SiC and nitrides.", "warnings": ["r²SCAN makes chromium's moments several times too large, and its real order is a spin-density wave, so these values needn't be real chromium's.", "Chromium's calculated lattice constant is 2.3% over the measured one, so the strains aren't real chromium's.", "Nothing tests how far the two crystals would react in time, or whether this interface could be grown. Other faces, endings or oxygen contents can give very different values."], "caution": "Some of these results are doubtful; see the notes after them.", "substrate": {"formula": "Bi2O3", "space_group": "P2_1/c", "lattice_lengths_A": [5.869, 8.058, 7.445], "face": "(10-1)", "cells_in_the_ending": 1, "outer_planes_before_relaxing": "BiO, BiO at 0.7 Å, O at 1.0 Å, O₂ at 1.9 Å (the cut goes through a plane of Bi₂O₂, and leaves it partly filled, with BiO)", "on_the_relaxed_bare_face": "each element's outermost atom lies at a depth of 0.0 Å for O and 0.1 Å for Bi", "hse06_gap_eV": 2.94, "r2scan_rvv10_gap_without_spin_orbit_coupling_eV": 2.6, "spin_orbit_coupling_included": true, "bare_ionisation_energy_eV": 5.43, "bare_electron_affinity_eV": 2.49}, "film": {"formula": "Cr", "space_group": "Im-3m", "lattice_lengths_A": [2.951, 2.951, 2.951], "face": "(111)", "cells_in_the_ending": 1, "outer_planes_before_relaxing": "Cr, Cr at 0.9 Å, Cr at 1.7 Å, Cr at 2.6 Å", "space_group_note": "The group is that without the spins. The cell was relaxed in a magnetic order of lower symmetry.", "note": "The lattice lengths are the unstrained crystal's, and the bare levels the strained film's.", "bare_work_function_eV": 3.83}, "fit": "4 cells of Cr(111) on 1 of Bi₂O₃(10-1), with [1-21] along [101], in 60.4 Å² and 126 atoms; the film is strained by +3.7% and −3.5% in the plane and −0.1% along its normal", "values": {"electron_barrier_eV": 0.64, "hole_barrier_eV": 2.3, "work_of_separation_J_per_m2": 3.2, "shortest_distance_across_A": 1.87, "interface_dipole_eV": 0.7}, "standard_errors": {}, "definitions": {"electron_barrier_eV": "The substrate's conduction edge less the Fermi level.", "hole_barrier_eV": "The Fermi level less the substrate's valence edge.", "work_of_separation_J_per_m2": "The energy to part the interface into two relaxed slabs, with the film still strained.", "shortest_distance_across_A": "The shortest distance between an atom of the substrate and one of the film.", "interface_dipole_eV": "How far joining raises the film's levels against the substrate's, from where a common vacuum level puts them."}, "search": ["the learned potential PET-MAD, with D3's dispersion, relaxed 32 placings, and has a work of separation of 4.31 J/m² for this one", "Bi₂O₃ ends, before relaxing and in one cell of its face, in BiO, BiO at 0.7 Å, O at 1.0 Å, O₂ at 1.9 Å (the cut goes through a plane of Bi₂O₂, and leaves it partly filled, with BiO)", "Cr ends, before relaxing and in one cell of its face, in Cr, Cr at 0.9 Å, Cr at 1.7 Å, Cr at 2.6 Å", "the potential has no spin, and was given V in place of Cr", "in the search, magnetic Cr kept its bulk's structure throughout"], "other_endings": [], "bonding": "shortest distance across 1.87 Å (Cr–O, the film's atom first); contacts within 1.17 times their covalent radii and 0.7 Å of both atoms' shortest: Cr–O 19.9 per nm² at 1.87–2.03 Å, Cr–Bi 6.6 per nm² at 2.83–3.08 Å", "magnetism": ["bulk Cr is antiferromagnetic, with 2.7 µB on Cr, which came lowest from 3 collinear starts in VASP's r²SCAN before it was relaxed, by 293 meV for each magnetic atom; longer and non-collinear orders weren't tried, and the real crystal's may differ", "in our DFT code's spheres, which differ from VASP's, its magnetic atoms nearest the interface have 2.4 µB on Cr, against 3.3 µB on Cr at the bare face; inside the slab they have 2.5 µB on Cr", "Cr's cells are counted as magnetic ones, and its slab's moments needn't cancel", "with spins started as in the bulk, the joined cell has −1.1 µB, and its parts −2.5"], "moments_of_the_structures_atoms_bohr_magnetons": [0.0, 0.0, -0.0, 0.0, 0.0, 0.0, 0.0, -0.0, -0.0, -0.0, 0.0, 0.0, -0.0, 0.0, 0.0, 0.0, 0.0, 0.0, 0.0, 0.0, 0.0, 0.0, 0.0, 0.0, 0.0, 0.0, 0.0, 0.0, 0.0, 0.0, -0.0, 0.0, 0.0, 0.0, -0.0, 0.0, 0.0, 0.0, 0.0, -0.0, 0.0, 0.0, 0.0, 0.0, 0.0, 0.0, 0.0, 0.0, 0.0, -0.0, -0.0, 0.0, 0.0, -0.0, 0.02, -0.0, -0.0, -0.0, 0.0, 0.01, 0.0, 0.0, 0.01, 0.03, 0.0, -0.05, -0.04, -0.04, -0.06, -0.04, -3.3, 2.97, -2.59, 2.58, -2.48, 2.49, -2.47, 2.45, -2.48, 2.4, -2.49, 2.17, -2.08, 2.37, -3.31, 2.97, -2.59, 2.58, -2.48, 2.49, -2.46, 2.45, -2.43, 2.41, -2.48, 2.44, -2.01, 2.4, -3.3, 2.97, -2.59, 2.58, -2.48, 2.49, -2.47, 2.48, -2.48, 2.5, -2.43, 2.11, -2.88, 2.45, -3.3, 2.97, -2.6, 2.57, -2.48, 2.48, -2.48, 2.47, -2.45, 2.4, -2.63, 2.47, -2.2, 2.39], "structure": {"cell_A": [[7.495, 0.0, 0.0], [0.0, 8.058, 0.0], [0.0, 0.0, 44.8]], "symbols": "Bi O Bi O O O O Bi Bi O O Bi Bi O O O O Bi Bi O O Bi Bi O O O O Bi Bi O O Bi Bi O O O O Bi Bi O O Bi Bi O O O O Bi Bi O O Bi Bi O O O O Bi Bi O O Bi Bi O O O O Bi O Bi Cr Cr Cr Cr Cr Cr Cr Cr Cr Cr Cr Cr Cr Cr Cr Cr Cr Cr Cr Cr Cr Cr Cr Cr Cr Cr Cr Cr Cr Cr Cr Cr Cr Cr Cr Cr Cr Cr Cr Cr Cr Cr Cr Cr Cr Cr Cr Cr Cr Cr Cr Cr Cr Cr Cr Cr", "substrate_atoms": 70, "positions_from_the_learned_potential_A": [[5.25, 4.45, 7.18], [7.41, 3.69, 7.06], [0.96, 5.33, 7.77], [3.08, 4.64, 7.98], [6.17, 6.12, 8.09], [2.1, 1.76, 9.15], [5.32, 3.45, 9.0], [7.37, 2.29, 9.21], [2.69, 7.83, 9.71], [0.86, 4.28, 9.61], [4.94, 0.3, 9.86], [3.2, 3.64, 9.88], [5.94, 6.57, 10.3], [0.51, 7.62, 10.53], [3.74, 5.73, 10.79], [7.14, 2.38, 11.41], [2.88, 0.34, 11.76], [4.77, 1.5, 11.97], [0.09, 4.37, 12.38], [5.9, 7.82, 12.44], [2.3, 3.8, 12.49], [0.61, 0.35, 12.53], [3.44, 5.54, 12.96], [5.35, 4.41, 13.21], [1.08, 6.44, 13.43], [4.52, 1.62, 14.19], [0.25, 3.64, 14.41], [2.16, 2.52, 14.66], [5.03, 7.69, 15.08], [3.28, 4.29, 15.11], [7.24, 0.26, 15.2], [5.49, 3.66, 15.23], [0.87, 6.55, 15.65], [2.78, 7.67, 15.9], [6.0, 5.65, 16.12], [1.94, 2.41, 16.87], [5.17, 0.38, 17.1], [7.08, 1.51, 17.35], [2.45, 4.4, 17.77], [0.71, 7.8, 17.8], [4.67, 3.77, 17.89], [2.92, 0.37, 17.92], [5.79, 5.54, 18.34], [0.2, 4.41, 18.59], [3.43, 6.44, 18.81], [6.86, 1.62, 19.56], [2.6, 3.64, 19.78], [4.5, 2.52, 20.04], [7.33, 7.72, 20.4], [5.61, 4.24, 20.79], [2.08, 0.28, 20.68], [0.43, 3.65, 20.62], [3.25, 6.51, 21.05], [5.05, 7.84, 21.04], [1.02, 5.61, 21.6], [4.08, 2.28, 22.16], [7.41, 0.57, 22.3], [2.02, 1.33, 22.69], [5.06, 4.37, 23.14], [3.05, 7.6, 23.16], [7.05, 3.73, 23.45], [5.33, 0.28, 23.13], [0.66, 5.55, 23.78], [2.55, 4.55, 24.91], [6.04, 6.3, 23.25], [3.06, 6.66, 26.6], [5.65, 5.15, 25.87], [0.24, 0.55, 25.49], [0.53, 3.87, 26.58], [4.01, 2.37, 25.49], [1.39, 6.58, 37.74], [2.64, 4.57, 36.88], [0.14, 4.57, 36.03], [1.39, 6.58, 35.18], [2.64, 4.57, 34.33], [0.14, 4.57, 33.48], [1.39, 6.58, 32.63], [2.64, 4.57, 31.78], [0.14, 4.57, 30.93], [1.39, 6.58, 30.08], [2.64, 4.57, 29.23], [0.14, 4.57, 28.38], [1.39, 6.58, 27.53], [2.64, 4.57, 26.68], [1.39, 2.55, 37.74], [2.64, 0.54, 36.88], [0.14, 0.54, 36.03], [1.39, 2.55, 35.18], [2.64, 0.54, 34.33], [0.14, 0.54, 33.48], [1.39, 2.55, 32.63], [2.64, 0.54, 31.78], [0.14, 0.54, 30.93], [1.39, 2.55, 30.08], [2.64, 0.54, 29.23], [0.14, 0.54, 28.38], [1.39, 2.55, 27.53], [2.64, 0.54, 26.68], [5.13, 0.54, 37.74], [6.38, 6.58, 36.88], [3.88, 6.58, 36.03], [5.13, 0.54, 35.18], [6.38, 6.58, 34.33], [3.88, 6.58, 33.48], [5.13, 0.54, 32.63], [6.38, 6.58, 31.78], [3.88, 6.58, 30.93], [5.13, 0.54, 30.08], [6.38, 6.58, 29.23], [3.88, 6.58, 28.38], [5.13, 0.54, 27.53], [6.38, 6.58, 26.68], [5.13, 4.57, 37.74], [6.38, 2.55, 36.88], [3.88, 2.55, 36.03], [5.13, 4.57, 35.18], [6.38, 2.55, 34.33], [3.88, 2.55, 33.48], [5.13, 4.57, 32.63], [6.38, 2.55, 31.78], [3.88, 2.55, 30.93], [5.13, 4.57, 30.08], [6.38, 2.55, 29.23], [3.88, 2.55, 28.38], [5.13, 4.57, 27.53], [6.38, 2.55, 26.68]], "relaxed_positions_A": [[5.25, 4.45, 7.18], [7.41, 3.69, 7.06], [0.96, 5.33, 7.77], [3.08, 4.64, 7.98], [6.17, 6.12, 8.09], [2.1, 1.76, 9.15], [5.32, 3.45, 9.0], [7.37, 2.29, 9.21], [2.69, 7.83, 9.71], [0.86, 4.28, 9.61], [4.94, 0.3, 9.86], [3.2, 3.64, 9.88], [5.94, 6.57, 10.3], [0.51, 7.62, 10.53], [3.74, 5.73, 10.79], [7.14, 2.38, 11.41], [2.88, 0.34, 11.76], [4.77, 1.5, 11.97], [0.09, 4.37, 12.38], [5.9, 7.82, 12.44], [2.3, 3.8, 12.49], [0.61, 0.35, 12.53], [3.44, 5.54, 12.96], [5.35, 4.41, 13.21], [1.08, 6.44, 13.43], [4.52, 1.62, 14.19], [0.25, 3.64, 14.41], [2.16, 2.52, 14.66], [5.03, 7.69, 15.08], [3.28, 4.29, 15.11], [7.24, 0.26, 15.2], [5.49, 3.66, 15.23], [0.87, 6.55, 15.65], [2.78, 7.67, 15.9], [6.0, 5.65, 16.12], [1.94, 2.41, 16.87], [5.17, 0.38, 17.1], [7.08, 1.51, 17.35], [2.45, 4.4, 17.77], [0.71, 7.8, 17.8], [4.67, 3.77, 17.89], [2.92, 0.37, 17.92], [5.79, 5.54, 18.34], [0.2, 4.41, 18.59], [3.43, 6.44, 18.81], [6.86, 1.62, 19.56], [2.6, 3.64, 19.78], [4.5, 2.52, 20.04], [7.33, 7.71, 20.39], [5.62, 4.27, 20.67], [2.09, 0.3, 20.64], [0.39, 3.69, 20.64], [3.3, 6.54, 21.04], [5.04, 7.92, 21.03], [1.02, 5.67, 21.46], [4.06, 2.32, 22.14], [7.42, 0.48, 22.32], [2.01, 1.39, 22.62], [5.09, 4.34, 23.27], [3.03, 7.69, 23.11], [7.16, 3.87, 23.27], [5.29, 0.32, 23.14], [0.72, 5.72, 23.63], [2.44, 4.66, 24.35], [5.79, 6.33, 23.28], [2.87, 6.49, 26.64], [5.87, 4.75, 25.95], [0.2, 0.57, 25.66], [0.71, 3.75, 26.6], [3.91, 2.4, 25.63], [1.43, 6.56, 37.8], [2.68, 4.54, 36.95], [0.18, 4.54, 36.1], [1.43, 6.56, 35.25], [2.68, 4.54, 34.4], [0.18, 4.54, 33.55], [1.43, 6.56, 32.7], [2.67, 4.55, 31.84], [0.16, 4.55, 30.99], [1.4, 6.56, 30.15], [2.64, 4.54, 29.32], [0.23, 4.55, 28.39], [1.26, 6.58, 27.68], [2.36, 4.67, 26.22], [1.43, 2.53, 37.8], [2.68, 0.51, 36.95], [0.18, 0.51, 36.1], [1.43, 2.53, 35.25], [2.68, 0.51, 34.4], [0.18, 0.51, 33.55], [1.43, 2.53, 32.7], [2.68, 0.51, 31.85], [0.17, 0.51, 31.0], [1.43, 2.53, 30.14], [2.7, 0.5, 29.33], [0.15, 0.54, 28.49], [1.54, 2.42, 27.62], [2.79, 0.34, 26.84], [5.18, 0.51, 37.8], [6.43, 6.56, 36.95], [3.93, 6.56, 36.1], [5.18, 0.51, 35.25], [6.43, 6.56, 34.4], [3.93, 6.56, 33.55], [5.18, 0.51, 32.7], [6.42, 6.56, 31.84], [3.92, 6.55, 30.99], [5.18, 0.5, 30.13], [6.36, 6.54, 29.27], [3.88, 6.54, 28.36], [5.26, 0.57, 27.54], [6.42, 6.4, 26.74], [5.18, 4.54, 37.8], [6.43, 2.53, 36.95], [3.93, 2.53, 36.1], [5.18, 4.54, 35.25], [6.43, 2.53, 34.4], [3.93, 2.53, 33.55], [5.18, 4.54, 32.7], [6.42, 2.53, 31.84], [3.93, 2.53, 31.0], [5.15, 4.55, 30.13], [6.43, 2.56, 29.28], [3.91, 2.51, 28.49], [4.9, 4.55, 27.59], [6.49, 2.93, 26.6]], "largest_force_eV_per_A": 0.067}, "notes_on_the_results": {"warnings": ["Bi₂O₃'s bare levels, and so the dipole, are those of its partly filled plane, and may be far from a real surface's. So may the line-up, where the crystals hardly bond.", "The joined cell has rearranged, moving an atom of O in Bi₂O₃ by 3.8 Å, and another search could end elsewhere.", "The crystals have begun to react or mix, and the values include that. These atoms have lost at least half of their shortest bonds to their own crystal, and are bonded to the other: 4 O of Bi₂O₃ (from Bi to Cr) and 2 Bi of Bi₂O₃ (from O to Cr).", "The comparison with measurements had no search of the whole zone, and took every spin–orbit shift from r²SCAN, so it doesn't test how the edges of Bi₂O₃ are found here."]}, "run_times": ["structure search with the learned potential PET-MAD and D3 (126 atoms): 480 s on 16 vCPUs (AMD EPYC).", "r²SCAN+rVV10 potentials and edges of a bulk crystal in our DFT code (20 atoms): 8 s on 16 vCPUs (AMD EPYC).", "HSE06 band edges of a bulk crystal in our DFT code (20 atoms): 19 s on 60 vCPUs (Intel Xeon).", "r²SCAN+rVV10 relaxation of a slab in our DFT code, 3 runs (56 to 126 atoms): 65 to 1,479 s each on 16 vCPUs (AMD EPYC).", "r²SCAN+rVV10 single point of a slab in our DFT code (126 atoms): 290 s on 60 vCPUs (AMD EPYC).", "r²SCAN+rVV10 single point of a slab in our DFT code, 2 runs (56 to 70 atoms): 44 to 56 s each on 16 vCPUs (AMD EPYC).", "HSE06 band edges of Bi₂O₃, at listed points and over the zone, in our DFT code (20 atoms): 18 s on 16 vCPUs (AMD EPYC).", "HSE06 band edges of Bi₂O₃ over the zone, without and with spin–orbit coupling, each started from r²SCAN, in our DFT code (20 atoms): 169 s on 16 vCPUs (Intel Xeon)."]}